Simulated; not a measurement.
{"formula": "Ag5Au2Sn", "space_group": "Pbam", "property": "electric field gradients and quadrupole couplings", "method": {"name": "r²SCAN", "program": "dft", "known_error": "These runs use's own PAW data, which differ from the ground state's."}, "notes": ["The gradients are for atoms at rest. Vzz is the tensor's principal value of largest size. A coupling is the size of eQVzz/h, for the isotope's tabulated quadrupole moment Q (Stone, IAEA, INDC(NDS)-0833, 2021). A site's number counts its element's sites in the structure's order.", "Spin–orbit coupling is left out, which can move the gradients at and beside Au and Sn. In our tests it moved some heavy elements' by next to nothing, and Bi's in Bi₂Se₃ by over half."], "caution": "Some of these results are doubtful; see the notes after them.", "structure": {"cell": {"a": 5.873, "b": 11.807, "c": 4.162}, "sites": [["Ag", "2a", 0, 0, 0], ["Ag", "4g", 0.0207, 0.2491, 0], ["Ag", "4h", 0.2299, 0.8702, 0.5], ["Au", "4h", 0.2397, 0.6249, 0.5], ["Sn", "2c", 0, 0.5, 0]], "relaxed_in": "r²SCAN", "starting_structure": "a calculated one from the Alexandria database"}, "values": {"sites": {"Ag1": {"Vzz_1e21_V_per_m2": 2.7, "asymmetry": 0.6}, "Ag2": {"Vzz_1e21_V_per_m2": -2.62, "asymmetry": 0.92}, "Ag3": {"Vzz_1e21_V_per_m2": 2.6, "asymmetry": 0.71}, "Au": {"Vzz_1e21_V_per_m2": -3.86, "asymmetry": 0.33, "Vzz_axis": "at 37° to its shortest bond (to Ag)", "isotope": "197Au", "quadrupole_coupling_size_MHz": 51.1, "highest_NQR_line_MHz": 26.0}, "Sn": {"Vzz_1e21_V_per_m2": -3.29, "asymmetry": 0.51}}}, "ground_state": {"method": "r²SCAN", "program": "dft", "energy_above_hull_meV_per_atom": 26, "magnetic_order": "none"}, "notes_on_the_results": {"notes": ["At Au, a coarser mesh of k-points changes the gradient by 6%.", "By Löwdin's projections in the DFT code, Au's d orbitals hold 9.76 electrons, and dxy + dx²−y² − (dxz + dyz)/2 − dz² is −0.03, with z along the axis of Vzz. These counts move charge from anions to cations, so they compare only between sites with like neighbours, and to about 0.03 electron. A positive imbalance makes Vzz more positive, but uneven p orbitals, which aren't counted, often outweigh it.", "The gradient at Au is less sure than the known error says. Those of linear gold(I) were 11 to 38% too small, and those of square-planar gold(III) up to 1.9 mm/s off, most of all where the measured one is near zero.", "At Ag1, Ag2, Ag3 and Sn, a coarser mesh of k-points may change the gradient by up to a quarter, or by 0.04 × 10²¹ V/m² where it is small.", "Where the asymmetry is near 1, Vzz's sign and axis say little."]}, "run_times": {"this_property": ["r²SCAN single point with electric field gradients (16 atoms, 640 k-points): 2.0 min on 4 vCPUs (Intel Xeon).", "r²SCAN single point with electric field gradients on a coarser k-mesh as a check (16 atoms, 288 k-points): 83 s on 4 vCPUs (Intel Xeon).", "r²SCAN single point (16 atoms, 288 k-points): 42 s on 16 vCPUs (Intel Xeon).", "Together these used 25 vCPU-minutes."]}}